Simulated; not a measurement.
{"formula": "Ca6Co3FeO12", "space_group": "C2", "property": "infrared spectrum", "method": {"name": "r²SCAN+U (U = 2.3 eV on Co and 2.5 eV on Fe), from the harmonic vibrations at Γ and the Born charges, with those charges from Berry phases, and with the electronic permittivity in HSE06", "program": "dft", "known_error": "In our tests of r²SCAN on 200 measured infrared and Raman lines of 41 crystals, half of the frequencies were within 1.6% and nine in ten within 7%, soft ones worst, but no intensity was compared with a measurement; none of those tests was on a magnet."}, "notes": ["In our tests HSE06's electronic permittivity was 5% below the measured one in MnO, and 7 to 25% below PBEsol+U's in four oxides.", "By symmetry, the optical modes are 30A + 33B, seen in both Raman and infrared spectra.", "Only a few kinds of bond are examined in naming a mode's motion, so it may also stretch others.", "The lines are at their harmonic, transverse frequencies. Stability away from Γ wasn't calculated. Intensities are areas, averaged over directions and for a mole of the formula as it's written. A relative one has the largest as 100. Brackets give the direction of the field that is absorbed. Only the main shares of the kinetic energy are given.", "The remaining notes are on the crystal's structure and ground state.", "In our tests on oxides, the gap in r²SCAN with a U missed measured ones by 0.5 eV on average, and was about as often too wide as too narrow.", "r²SCAN+U can choose the wrong magnetic order, or give one to a crystal that really has none.", "With a U, an order of the d orbitals can distort a crystal far more than it really does."], "caution": "Some of these results are doubtful; see the notes after them.", "structure": {"cell": {"a": 8.673, "b": 9.051, "c": 6.288, "beta": 93.54}, "sites": [["Ca", "2a", 0, 0, 0], ["Ca", "2b", 0, 0.2401, 0.5], ["Ca", "4c", 0.1826, 0.5542, 0.6318], ["Ca", "4c", 0.1827, 0.6835, 0.1315], ["Co", "2a", 0, 0.3641, 0], ["Co", "4c", 0.2493, 0.3704, 0.2506], ["Fe", "2b", 0, 0.8705, 0.5], ["O", "4c", 0.0592, 0.7716, 0.7901], ["O", "4c", 0.0611, 0.4708, 0.2922], ["O", "4c", 0.124, 0.0347, 0.6589], ["O", "4c", 0.1242, 0.2054, 0.1598], ["O", "4c", 0.2201, 0.4341, 0.9613], ["O", "4c", 0.2226, 0.8048, 0.4597]], "relaxed_in": "r²SCAN+U (U = 2.3 eV on Co and 2.5 eV on Fe)", "starting_structure": "a calculated one from the Materials Project"}, "values": {"infrared_active_lines": 63, "strongest_line_cm-1": 328, "its_intensity_km_per_mol": 3038, "total_intensity_km_per_mol": 14769, "highest_polar_longitudinal_frequency_cm-1": 676, "lines": [{"frequency_cm-1": 20, "symmetry": "B (⊥ b)", "relative_intensity": 10, "raman_active": true, "kinetic_energy": "Co 48%, O 27%, Ca 24%"}, {"frequency_cm-1": 155, "symmetry": "A (∥ b)", "relative_intensity": 0, "raman_active": true, "kinetic_energy": "Co 36%, Ca 25%, Fe 22%"}, {"frequency_cm-1": 170, "symmetry": "B (⊥ b)", "relative_intensity": 0, "raman_active": true, "kinetic_energy": "Ca 85%"}, {"frequency_cm-1": 178, "symmetry": "B (⊥ b)", "relative_intensity": 3, "raman_active": true, "kinetic_energy": "Ca 55%, O 21%, Fe 20%"}, {"frequency_cm-1": 185, "symmetry": "A (∥ b)", "relative_intensity": 0, "raman_active": true, "kinetic_energy": "Ca 96%"}, {"frequency_cm-1": 188, "symmetry": "B (⊥ b)", "relative_intensity": 0, "raman_active": true, "kinetic_energy": "Ca 91%"}, {"frequency_cm-1": 190, "symmetry": "B (⊥ b)", "relative_intensity": 5, "raman_active": true, "kinetic_energy": "Ca 84%"}, {"frequency_cm-1": 191, "symmetry": "A (∥ b)", "relative_intensity": 0, "raman_active": true, "kinetic_energy": "Ca 93%"}, {"frequency_cm-1": 192, "symmetry": "B (⊥ b)", "relative_intensity": 6, "raman_active": true, "kinetic_energy": "Ca 65%, Co 23%"}, {"frequency_cm-1": 194, "symmetry": "A (∥ b)", "relative_intensity": 0, "raman_active": true, "kinetic_energy": "Ca 88%"}, {"frequency_cm-1": 197, "symmetry": "B (⊥ b)", "relative_intensity": 3, "raman_active": true, "kinetic_energy": "Ca 44%, O 27%, Fe 15%"}, {"frequency_cm-1": 204, "symmetry": "A (∥ b)", "relative_intensity": 0, "raman_active": true, "kinetic_energy": "Co 50%, O 41%"}, {"frequency_cm-1": 204, "symmetry": "B (⊥ b)", "relative_intensity": 2, "raman_active": true, "kinetic_energy": "O 43%, Co 37%, Ca 16%"}, {"frequency_cm-1": 221, "symmetry": "B (⊥ b)", "relative_intensity": 0, "raman_active": true, "kinetic_energy": "O 93%"}, {"frequency_cm-1": 223, "symmetry": "A (∥ b)", "relative_intensity": 6, "raman_active": true, "kinetic_energy": "Ca 44%, Co 32%, O 18%"}, {"frequency_cm-1": 229, "symmetry": "A (∥ b)", "relative_intensity": 5, "raman_active": true, "kinetic_energy": "O 34%, Ca 24%, Fe 21%"}, {"frequency_cm-1": 230, "symmetry": "B (⊥ b)", "relative_intensity": 4, "raman_active": true, "kinetic_energy": "Ca 44%, Co 32%"}, {"frequency_cm-1": 232, "symmetry": "B (⊥ b)", "relative_intensity": 0, "raman_active": true, "kinetic_energy": "Ca 59%, Co 20%, Fe 15%"}, {"frequency_cm-1": 238, "symmetry": "A (∥ b)", "relative_intensity": 1, "raman_active": true, "kinetic_energy": "O 81%, Ca 18%"}, {"frequency_cm-1": 246, "symmetry": "B (⊥ b)", "relative_intensity": 40, "raman_active": true, "kinetic_energy": "Ca 65%"}, {"frequency_cm-1": 248, "symmetry": "A (∥ b)", "relative_intensity": 45, "raman_active": true, "kinetic_energy": "Ca 61%, O 17%"}, {"frequency_cm-1": 253, "symmetry": "B (⊥ b)", "relative_intensity": 6, "raman_active": true, "kinetic_energy": "Ca 77%"}, {"frequency_cm-1": 254, "symmetry": "A (∥ b)", "relative_intensity": 3, "raman_active": true, "kinetic_energy": "Ca 65%, O 18%, Co 16%"}, {"frequency_cm-1": 267, "symmetry": "A (∥ b)", "relative_intensity": 0, "raman_active": true, "kinetic_energy": "O 55%, Ca 43%"}, {"frequency_cm-1": 271, "symmetry": "B (⊥ b)", "relative_intensity": 6, "raman_active": true, "kinetic_energy": "Ca 54%, O 42%"}, {"frequency_cm-1": 275, "symmetry": "B (⊥ b)", "relative_intensity": 0, "raman_active": true, "kinetic_energy": "O 91%"}, {"frequency_cm-1": 276, "symmetry": "A (∥ b)", "relative_intensity": 12, "raman_active": true, "kinetic_energy": "Ca 78%, O 16%"}, {"frequency_cm-1": 285, "symmetry": "A (∥ b)", "relative_intensity": 0, "raman_active": true, "kinetic_energy": "O 62%, Ca 32%"}, {"frequency_cm-1": 288, "symmetry": "B (⊥ b)", "relative_intensity": 3, "raman_active": true, "kinetic_energy": "O 53%, Ca 36%"}, {"frequency_cm-1": 304, "symmetry": "B (⊥ b)", "relative_intensity": 5, "raman_active": true, "kinetic_energy": "Ca 39%, O 33%, Co 22%"}, {"frequency_cm-1": 305, "symmetry": "A (∥ b)", "relative_intensity": 0, "raman_active": true, "kinetic_energy": "O 38%, Ca 34%, Co 28%"}, {"frequency_cm-1": 322, "symmetry": "A (∥ b)", "relative_intensity": 0, "raman_active": true, "kinetic_energy": "O 77%, Co 22%"}, {"frequency_cm-1": 328, "symmetry": "B (⊥ b)", "relative_intensity": 100, "raman_active": true, "kinetic_energy": "Fe 40%, O 30%, Co 21%"}, {"frequency_cm-1": 336, "symmetry": "B (⊥ b)", "relative_intensity": 0, "raman_active": true, "kinetic_energy": "Ca 37%, O 34%, Fe 21%"}, {"frequency_cm-1": 341, "symmetry": "A (∥ b)", "relative_intensity": 0, "raman_active": true, "kinetic_energy": "Ca 37%, O 36%, Fe 17%"}, {"frequency_cm-1": 348, "symmetry": "B (⊥ b)", "relative_intensity": 4, "raman_active": true, "kinetic_energy": "O 83%"}, {"frequency_cm-1": 360, "symmetry": "A (∥ b)", "relative_intensity": 0, "raman_active": true, "kinetic_energy": "O 91%"}, {"frequency_cm-1": 401, "symmetry": "B (⊥ b)", "relative_intensity": 3, "raman_active": true, "kinetic_energy": "O 79%, Co 18%"}, {"frequency_cm-1": 402, "symmetry": "A (∥ b)", "relative_intensity": 1, "raman_active": true, "kinetic_energy": "O 80%, Co 15%"}, {"frequency_cm-1": 404, "symmetry": "B (⊥ b)", "relative_intensity": 0, "raman_active": true, "kinetic_energy": "O 94%"}, {"frequency_cm-1": 404, "symmetry": "A (∥ b)", "relative_intensity": 0, "raman_active": true, "kinetic_energy": "O 93%"}, {"frequency_cm-1": 419, "symmetry": "A (∥ b)", "relative_intensity": 0, "raman_active": true, "kinetic_energy": "O 95%"}, {"frequency_cm-1": 421, "symmetry": "B (⊥ b)", "relative_intensity": 0, "raman_active": true, "kinetic_energy": "O 95%"}, {"frequency_cm-1": 437, "symmetry": "B (⊥ b)", "relative_intensity": 4, "raman_active": true, "kinetic_energy": "O 88%"}, {"frequency_cm-1": 443, "symmetry": "A (∥ b)", "relative_intensity": 0, "raman_active": true, "kinetic_energy": "O 99%"}, {"frequency_cm-1": 443, "symmetry": "B (⊥ b)", "relative_intensity": 28, "raman_active": true, "kinetic_energy": "O 78%, Co 21%"}, {"frequency_cm-1": 448, "symmetry": "B (⊥ b)", "relative_intensity": 14, "raman_active": true, "kinetic_energy": "O 78%"}, {"frequency_cm-1": 451, "symmetry": "A (∥ b)", "relative_intensity": 18, "raman_active": true, "kinetic_energy": "O 79%, Co 19%"}, {"frequency_cm-1": 453, "symmetry": "B (⊥ b)", "relative_intensity": 17, "raman_active": true, "kinetic_energy": "O 78%, Co 20%"}, {"frequency_cm-1": 519, "symmetry": "A (∥ b)", "relative_intensity": 0, "raman_active": true, "kinetic_energy": "O 97%", "motion": "stretches Co–O"}, {"frequency_cm-1": 540, "symmetry": "B (⊥ b)", "relative_intensity": 27, "raman_active": true, "kinetic_energy": "O 71%, Co 26%", "motion": "stretches Co–O"}, {"frequency_cm-1": 542, "symmetry": "A (∥ b)", "relative_intensity": 16, "raman_active": true, "kinetic_energy": "O 68%, Co 31%", "motion": "stretches Co–O"}, {"frequency_cm-1": 548, "symmetry": "B (⊥ b)", "relative_intensity": 10, "raman_active": true, "kinetic_energy": "O 74%, Co 25%", "motion": "stretches Co–O"}, {"frequency_cm-1": 550, "symmetry": "A (∥ b)", "relative_intensity": 0, "raman_active": true, "kinetic_energy": "O 97%", "motion": "stretches Co–O"}, {"frequency_cm-1": 550, "symmetry": "B (⊥ b)", "relative_intensity": 6, "raman_active": true, "kinetic_energy": "O 91%", "motion": "stretches Co–O"}, {"frequency_cm-1": 552, "symmetry": "A (∥ b)", "relative_intensity": 0, "raman_active": true, "kinetic_energy": "O 78%, Co 22%", "motion": "stretches Co–O"}, {"frequency_cm-1": 580, "symmetry": "A (∥ b)", "relative_intensity": 2, "raman_active": true, "kinetic_energy": "O 95%", "motion": "stretches Co–O"}, {"frequency_cm-1": 585, "symmetry": "B (⊥ b)", "relative_intensity": 5, "raman_active": true, "kinetic_energy": "O 95%", "motion": "stretches Co–O"}, {"frequency_cm-1": 586, "symmetry": "A (∥ b)", "relative_intensity": 10, "raman_active": true, "kinetic_energy": "O 91%", "motion": "stretches Co–O"}, {"frequency_cm-1": 587, "symmetry": "B (⊥ b)", "relative_intensity": 31, "raman_active": true, "kinetic_energy": "O 80%, Co 19%", "motion": "stretches Co–O"}, {"frequency_cm-1": 592, "symmetry": "A (∥ b)", "relative_intensity": 16, "raman_active": true, "kinetic_energy": "O 81%, Co 17%", "motion": "stretches Co–O"}, {"frequency_cm-1": 626, "symmetry": "B (⊥ b)", "relative_intensity": 0, "raman_active": true, "kinetic_energy": "O 98%", "motion": "stretches Co–O"}, {"frequency_cm-1": 657, "symmetry": "A (∥ b)", "relative_intensity": 0, "raman_active": true, "kinetic_energy": "O 100%", "motion": "stretches Co–O"}]}, "ground_state": {"method": "r²SCAN+U", "program": "dft", "energy_above_hull_meV_per_atom": 11, "magnetic_order": "antiferromagnetic", "kind_of_order_is_decided_in_this_method": false}, "notes_on_the_results": {"notes": ["The Born charges, as means over directions and each element's atoms, are 2.61 for Ca, 2.08 for Co, 3.26 for Fe and −2.10 for O. A line's dipole needn't follow from the mean Born charges, since their principal values run from 2.14 to 3.09 for Ca, from 1.23 to 5.07 for Co, from 2.09 to 5.60 for Fe and from −2.70 to −1.42 for O.", "The polar mode at 20 cm⁻¹ is so soft that it would need more k-points than we allow.", "The lowest vibration at Γ, at 20 cm⁻¹, is too near zero to tell whether the crystal would distort.", "The stiffness against its softest strain is too small, or too uncertain, to tell whether the structure is mechanically stable.", "The remaining notes are on the crystal's structure and ground state.", "The crystal's relaxation began in space group R32 with 22 atoms in the primitive cell, and didn't keep that symmetry."]}, "run_times": {"this_property": ["r²SCAN+U finite-difference Γ-point phonons with their ground state (44 atoms, 54 k-points, spin-polarised): 2.2 h on 16 vCPUs (Intel Xeon).", "r²SCAN+U single point with Berry-phase polarisation, 67 runs (44 atoms, 120 k-points, spin-polarised): 2.4 to 12 min each on 16 vCPUs, summing to 8.1 h.", "HSE06 single point (44 atoms, 20 k-points, spin-polarised): 56 min on 16 vCPUs (Intel Xeon).", "HSE06 DFPT permittivity and Born charges with their ground state (44 atoms, 20 k-points, further k-points of its own for the field's response, spin-polarised): 36 min on 32 vCPUs (Intel Xeon).", "Together these used 199 vCPU-hours."]}}